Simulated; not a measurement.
{"material": "amorphous Al₅₃Ta₄₇ oxide", "family": "amorphous high-κ oxides", "design": {"base": "Al", "second": "Ta", "second_percent": 47, "third": null, "third_percent": 0, "fourth": null, "fourth_percent": 0, "nitrogen": 0}, "nominal_atomic_percent": {"Al": 17.85, "O": 66.33, "Ta": 15.82}, "method": "One cell of this glass, which learned potentials quenched from the melt and DFT then relaxed. One cell's values scatter about the glass's. Springs kept the hot anions from pairing. So fast a quench leaves more disorder than a real glass has, and the composition may really crystallise or unmix. VASP then calculated the cells in r²SCAN+rVV10 at one k-point, without spin. A cell counts as relaxed if no force is over 0.15 eV/Å. A learned potential proposes how the ions follow a strain or a field, and directions in which it slides are pinned. That can leave one cell's modulus a fifth too high. The moduli are Voigt's averages, an upper bound. Neighbours are counted within 1.32 times the cation's usual distance to its three nearest anions, and their means are over the cations. The mean bond length averages each kind of bond's median. The formation energy is from the elements' crystals and molecules, whose runs had their own cutoff and k-meshes, with no correction. The electrons' responses are plain r²SCAN's. The spectrum is of independent electrons on a finer mesh, with the empty bands raised by HSE06's shift. Tauc's line is fitted where α is 30,000 to 200,000 per cm, and no gap is given where it ends well below the cells' lowest transitions. The index is at 633 nm, from ε∞ in a finite field, with that spectrum's dispersion.", "check_against_measurements": {"summary": "Against measurements on dense films and bulk glasses of oxides and oxynitrides, this method's mean error, and its root-mean-square error in a change, were: density 1% low and 5% (45 cases); Young's modulus 18% low and 21% (29 cases); index 1% high and 3% (34 cases); dielectric constant κ 3% low and 37% (76 cases); Tauc gap 13% low and 23% (31 cases, and 1 with no value). Over amorphous materials of all sorts, they were 1% high and 2% for 50 bond lengths, and 1% high and 13% for 53 coordination numbers. No formation energy or thermal conductivity was compared.", "properties": {"density": {"bar": "met", "least_change_taken_as_resolved": "12%"}, "Young's modulus": {"bar": "missed, with an error in a change of 21% (23% among films), against a bar of 11% and 64% for predicting no change", "least_change_taken_as_resolved": "26%"}, "refractive index": {"bar": "missed, with an error in a change of 4.1% among films, against a bar of 3.5% and 19% for predicting no change", "least_change_taken_as_resolved": "7%"}, "dielectric constant κ": {"bar": "missed, with an error in a change of 37% (45% among films), against a bar of 15% and 90% for predicting no change", "least_change_taken_as_resolved": "57%"}, "Tauc gap": {"bar": "missed, with an error in a change of 23%, against a bar of 9% and 39% for predicting no change", "least_change_taken_as_resolved": "26%"}, "mean bond length": {"bar": "missed, with an error in a change of 2.7% among films, against a bar of 2% and 22% for predicting no change", "least_change_taken_as_resolved": "4%"}, "mean coordination number": {"bar": "missed, with an error in a change of 13% (15% among films), against a bar of 10% and 69% for predicting no change", "least_change_taken_as_resolved": "17%"}}}, "atoms_in_the_cell": {"Al": 18, "O": 67, "Ta": 16}, "density_g_per_cm3": 5.821, "youngs_modulus_gpa": 122.019, "mean_coordination": 5.176, "mean_bond_length_angstrom": 1.9, "formation_energy_ev_per_atom": -3.096, "bulk_modulus_gpa": 98.779, "shear_modulus_gpa": 47.144, "failures": [], "structure_from_the_learned_potential": {"cubic_cell_side_angstrom": 10.867, "positions_angstrom": {"Al": [[0.482, 8.457, 10.026], [7.54, 10.703, 3.537], [3.243, 9.465, 9.859], [4.383, 10.201, 7.579], [7.624, 6.428, 10.665], [8.822, 3.458, 5.71], [10.304, 9.067, 4.995], [1.71, 0.746, 9.437], [10.278, 5.556, 9.737], [10.322, 2.405, 9.033], [3.57, 8.003, 2.54], [9.76, 2.065, 2.805], [2.358, 6.168, 10.848], [8.337, 9.504, 10.048], [0.711, 7.371, 2.188], [7.194, 2.929, 3.083], [3.238, 3.212, 5.993], [9.869, 9.327, 7.715]], "O": [[7.384, 8.181, 0.036], [2.709, 2.214, 1.727], [4.243, 9.893, 0.364], [8.653, 3.431, 2.071], [2.499, 4.253, 3.379], [9.858, 7.98, 6.38], [2.364, 7.102, 1.647], [3.423, 3.161, 7.704], [4.42, 2.009, 5.477], [4.622, 5.391, 2.686], [5.854, 4.146, 8.371], [5.588, 1.927, 9.537], [1.75, 0.487, 5.198], [3.244, 7.524, 4.256], [4.613, 8.82, 8.643], [5.464, 2.701, 2.772], [7.356, 2.68, 4.901], [1.232, 8.708, 5.564], [0.369, 1.523, 10.511], [1.471, 3.088, 5.533], [0.275, 3.188, 2.358], [8.66, 1.987, 9.523], [10.824, 3.879, 9.929], [5.801, 0.298, 7.453], [2.096, 4.58, 0.72], [3.152, 10.841, 8.62], [7.361, 2.128, 7.262], [8.413, 5.755, 9.157], [0.003, 5.879, 7.971], [6.611, 10.845, 4.961], [7.979, 4.818, 6.511], [5.554, 6.62, 7.108], [9.674, 8.55, 9.403], [9.008, 9.74, 3.774], [4.618, 3.823, 0.361], [3.074, 9.653, 2.992], [0.765, 6.661, 10.257], [9.93, 2.782, 7.021], [6.424, 10.175, 2.326], [3.463, 5.321, 9.47], [2.991, 6.948, 7.115], [3.987, 4.755, 5.494], [9.715, 4.371, 4.38], [9.348, 5.899, 0.536], [0.198, 8.579, 3.392], [1.545, 9.93, 10.214], [0.808, 8.574, 8.134], [6.977, 5.596, 1.165], [6.02, 6.512, 9.567], [4.017, 9.645, 5.967], [8.44, 10.34, 8.385], [8.948, 10.196, 0.704], [3.144, 7.658, 10.113], [7.2, 4.741, 3.489], [8.104, 1.312, 2.857], [0.647, 1.279, 8.069], [10.807, 0.638, 2.326], [0.09, 8.511, 0.979], [6.767, 10.507, 10.248], [10.258, 10.481, 6.256], [5.218, 7.824, 1.863], [8.211, 6.977, 2.945], [5.804, 7.011, 4.611], [0.041, 5.839, 2.723], [2.677, 2.24, 10.022], [10.023, 1.879, 4.63], [1.084, 5.91, 5.314]], "Ta": [[6.977, 5.446, 7.88], [10.083, 9.867, 2.083], [4.349, 6.874, 8.763], [8.987, 5.339, 2.368], [7.191, 1.092, 8.864], [6.155, 1.483, 5.888], [1.269, 2.893, 0.699], [2.598, 9.729, 4.797], [6.283, 6.288, 2.868], [0.835, 4.457, 4.131], [5.952, 9.397, 0.784], [4.218, 3.239, 9.404], [0.802, 7.085, 6.891], [4.222, 6.542, 5.547], [4.001, 3.62, 2.106], [0.229, 1.423, 6.101]]}}, "structure_relaxed_by_dft": {"cubic_cell_side_angstrom": 10.83, "positions_angstrom": {"Al": [[0.484, 8.423, 9.999], [7.508, 10.637, 3.527], [3.226, 9.441, 9.824], [4.369, 10.176, 7.551], [7.626, 6.398, 10.619], [8.791, 3.378, 5.69], [10.281, 9.029, 4.989], [1.7, 0.743, 9.417], [10.257, 5.543, 9.715], [10.287, 2.43, 8.964], [3.562, 7.996, 2.515], [9.716, 2.072, 2.823], [2.366, 6.138, 10.827], [8.32, 9.479, 10.024], [0.719, 7.359, 2.184], [7.141, 2.9, 3.048], [3.217, 3.211, 5.974], [9.853, 9.276, 7.7]], "O": [[7.373, 8.153, 0.043], [2.664, 2.167, 1.73], [4.216, 9.904, 0.36], [8.595, 3.4, 2.039], [2.49, 4.202, 3.391], [9.829, 7.939, 6.371], [2.364, 7.076, 1.642], [3.368, 3.16, 7.685], [4.365, 1.981, 5.463], [4.572, 5.361, 2.661], [5.81, 4.141, 8.327], [5.559, 1.915, 9.49], [1.71, 0.487, 5.157], [3.216, 7.54, 4.235], [4.606, 8.805, 8.629], [5.418, 2.647, 2.761], [7.294, 2.664, 4.861], [1.238, 8.682, 5.577], [0.33, 1.502, 10.462], [1.454, 3.08, 5.532], [0.252, 3.21, 2.374], [8.627, 2.041, 9.487], [10.818, 3.869, 9.908], [5.795, 0.295, 7.433], [2.102, 4.553, 0.749], [3.132, 10.815, 8.584], [7.386, 2.093, 7.193], [8.416, 5.723, 9.113], [0.053, 5.849, 7.974], [6.559, 10.769, 4.934], [7.95, 4.76, 6.473], [5.545, 6.619, 7.067], [9.631, 8.486, 9.382], [8.986, 9.688, 3.765], [4.609, 3.786, 0.364], [3.077, 9.646, 2.94], [0.772, 6.64, 10.256], [9.919, 2.8, 7.045], [6.405, 10.127, 2.307], [3.457, 5.31, 9.465], [2.998, 6.925, 7.102], [3.984, 4.743, 5.483], [9.648, 4.388, 4.348], [9.323, 5.862, 0.539], [0.255, 8.59, 3.393], [1.531, 9.903, 10.196], [0.815, 8.563, 8.126], [6.919, 5.552, 1.123], [6.032, 6.5, 9.512], [3.996, 9.616, 5.942], [8.458, 10.325, 8.37], [8.953, 10.207, 0.687], [3.14, 7.638, 10.085], [7.152, 4.706, 3.467], [8.084, 1.284, 2.861], [0.662, 1.275, 8.031], [10.806, 0.676, 2.362], [0.082, 8.489, 0.983], [6.754, 10.474, 10.199], [10.216, 10.441, 6.233], [5.191, 7.786, 1.828], [8.181, 6.942, 2.902], [5.8, 6.996, 4.561], [0.056, 5.84, 2.734], [2.642, 2.234, 10.005], [9.913, 1.944, 4.678], [1.083, 5.894, 5.304]], "Ta": [[6.968, 5.432, 7.833], [10.07, 9.867, 2.084], [4.34, 6.858, 8.728], [8.968, 5.298, 2.397], [7.187, 1.102, 8.829], [6.116, 1.461, 5.849], [1.231, 2.872, 0.681], [2.59, 9.69, 4.746], [6.241, 6.238, 2.807], [0.818, 4.434, 4.121], [5.919, 9.364, 0.759], [4.202, 3.234, 9.37], [0.838, 7.055, 6.877], [4.23, 6.536, 5.501], [3.952, 3.57, 2.098], [0.24, 1.409, 6.1]]}}, "run_times": ["melt and quench on the learned potential PET-MAD-S 1.6 (with VASP's single points, to correct its pressure), 6 runs (101 atoms): 3,006 to 5,783 s each on 4 vCPUs (AMD EPYC, Intel Xeon).", "r²SCAN+rVV10 relaxation in VASP, 6 runs (101 atoms): 255 to 994 s each on 16 vCPUs (AMD EPYC, Intel Xeon).", "r²SCAN response to a field in VASP, 4 runs (101 atoms): 1,113 to 2,173 s each on 16 vCPUs (AMD EPYC, Intel Xeon).", "r²SCAN+rVV10 force constants in VASP, 4 runs (101 atoms): 535 to 836 s each on 16 vCPUs (AMD EPYC, Intel Xeon).", "r²SCAN+rVV10 elastic constants in VASP, 5 runs (101 atoms): 642 to 928 s each on 16 vCPUs (AMD EPYC, Intel Xeon).", "HSE06 levels in VASP, 4 runs (101 atoms): 156 to 222 s each on 16 vCPUs (AMD EPYC, Intel Xeon).", "r²SCAN optical spectrum in VASP, 4 runs (101 atoms): 575 to 915 s each on 16 vCPUs (AMD EPYC, Intel Xeon).", "r²SCAN+rVV10 elastic constants in VASP, with no result: 787 s on 16 vCPUs (Intel Xeon)."]}